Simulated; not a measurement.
{"material": "amorphous Hf₆₂Y₂₃Zr₁₅ oxide", "family": "amorphous high-κ oxides", "design": {"base": "Hf", "second": "Zr", "second_percent": 15, "third": "Y", "third_percent": 23, "fourth": null, "fourth_percent": 0, "nitrogen": 0}, "nominal_atomic_percent": {"Hf": 21.49, "O": 65.34, "Y": 7.97, "Zr": 5.2}, "method": "One cell of this glass, which learned potentials quenched from the melt and DFT then relaxed. One cell's values scatter about the glass's. Springs kept the hot anions from pairing. So fast a quench leaves more disorder than a real glass has, and the composition may really crystallise or unmix. VASP then calculated the cells in r²SCAN+rVV10 at one k-point, without spin. A cell counts as relaxed if no force is over 0.15 eV/Å. A learned potential proposes how the ions follow a strain or a field, and directions in which it slides are pinned. That can leave one cell's modulus a fifth too high. The moduli are Voigt's averages, an upper bound. Neighbours are counted within 1.32 times the cation's usual distance to its three nearest anions, and their means are over the cations. The mean bond length averages each kind of bond's median. The formation energy is from the elements' crystals and molecules, whose runs had their own cutoff and k-meshes, with no correction. The electrons' responses are plain r²SCAN's. The spectrum is of independent electrons on a finer mesh, with the empty bands raised by HSE06's shift. Tauc's line is fitted where α is 30,000 to 200,000 per cm, and no gap is given where it ends well below the cells' lowest transitions. The index is at 633 nm, from ε∞ in a finite field, with that spectrum's dispersion.", "check_against_measurements": {"summary": "Against measurements on dense films and bulk glasses of oxides and oxynitrides, this method's mean error, and its root-mean-square error in a change, were: density 1% low and 5% (45 cases); Young's modulus 18% low and 21% (29 cases); index 1% high and 3% (34 cases); dielectric constant κ 3% low and 37% (76 cases); Tauc gap 13% low and 23% (31 cases, and 1 with no value). Over amorphous materials of all sorts, they were 1% high and 2% for 50 bond lengths, and 1% high and 13% for 53 coordination numbers. No formation energy or thermal conductivity was compared.", "properties": {"density": {"bar": "met", "least_change_taken_as_resolved": "12%"}, "Young's modulus": {"bar": "missed, with an error in a change of 21% (23% among films), against a bar of 11% and 64% for predicting no change", "least_change_taken_as_resolved": "26%"}, "refractive index": {"bar": "missed, with an error in a change of 4.1% among films, against a bar of 3.5% and 19% for predicting no change", "least_change_taken_as_resolved": "7%"}, "dielectric constant κ": {"bar": "missed, with an error in a change of 37% (45% among films), against a bar of 15% and 90% for predicting no change", "least_change_taken_as_resolved": "57%"}, "Tauc gap": {"bar": "missed, with an error in a change of 23%, against a bar of 9% and 39% for predicting no change", "least_change_taken_as_resolved": "26%"}, "mean bond length": {"bar": "missed, with an error in a change of 2.7% among films, against a bar of 2% and 22% for predicting no change", "least_change_taken_as_resolved": "4%"}, "mean coordination number": {"bar": "missed, with an error in a change of 13% (15% among films), against a bar of 10% and 69% for predicting no change", "least_change_taken_as_resolved": "17%"}}}, "atoms_in_the_cell": {"Hf": 21, "O": 64, "Y": 8, "Zr": 5}, "density_g_per_cm3": 7.778, "youngs_modulus_gpa": 111.944, "mean_coordination": 6.265, "mean_bond_length_angstrom": 2.139, "formation_energy_ev_per_atom": -3.752, "static_dielectric_constant": 19.823, "refractive_index": 2.067, "tauc_gap_ev": 5.507, "bulk_modulus_gpa": 107.502, "shear_modulus_gpa": 42.197, "electronic_dielectric_constant": 4.147, "hse06_gap_between_levels_at_gamma_ev": 5.515, "failures": [], "structure_from_the_learned_potential": {"cubic_cell_side_angstrom": 10.88, "positions_angstrom": {"Hf": [[10.392, 7.007, 9.618], [8.686, 3.193, 6.653], [8.142, 7.986, 1.426], [7.218, 2.189, 9.361], [8.967, 6.511, 6.413], [10.07, 0.096, 8.82], [1.623, 9.183, 0.095], [5.844, 2.115, 1.694], [7.109, 9.6, 9.596], [2.024, 5.756, 1.243], [0.378, 1.263, 4.648], [0.931, 2.907, 1.878], [5.855, 1.677, 5.497], [2.383, 1.426, 7.565], [4.256, 0.148, 10.259], [6.082, 10.188, 2.819], [10.805, 8.532, 3.244], [2.319, 5.544, 7.544], [3.012, 6.885, 3.982], [4.263, 8.034, 8.459], [10.419, 5.363, 3.805]], "O": [[1.187, 6.707, 3.097], [9.355, 5.355, 10.223], [0.619, 5.464, 8.655], [9.569, 9.394, 1.826], [8.781, 0.095, 10.345], [8.052, 8.292, 6.151], [2.461, 3.599, 8.263], [4.119, 1.007, 6.278], [4.515, 8.383, 6.466], [8.242, 5.073, 7.725], [3.802, 1.61, 8.97], [5.838, 4.053, 2.395], [9.539, 6.973, 2.585], [4.435, 2.389, 0.348], [5.148, 1.408, 3.547], [6.281, 0.669, 10.153], [10.191, 7.519, 7.709], [3.036, 4.969, 2.867], [10.234, 2.612, 0.566], [0.75, 1.409, 8.774], [10.541, 10.167, 7.057], [9.156, 2.463, 8.616], [7.201, 6.004, 5.448], [1.635, 2.322, 5.946], [5.982, 3.835, 9.388], [7.495, 2.75, 0.519], [2.1, 0.166, 4.531], [0.127, 9.335, 9.675], [8.148, 10.474, 8.058], [8.554, 4.668, 3.298], [9.792, 4.702, 5.699], [2.657, 2.268, 2.621], [6.534, 10.581, 5.025], [10.36, 10.097, 4.467], [2.336, 0.182, 0.269], [8.58, 7.91, 10.214], [4.018, 5.885, 8.504], [3.965, 5.313, 0.26], [0.513, 3.418, 3.855], [7.507, 2.89, 4.989], [2.539, 5.521, 5.522], [2.071, 8.425, 5.019], [6.76, 9.332, 0.773], [0.142, 4.838, 1.802], [2.15, 7.581, 7.793], [2.27, 10.226, 7.204], [5.105, 6.309, 3.874], [5.192, 9.888, 8.795], [1.875, 3.875, 0.169], [9.678, 1.607, 5.872], [4.371, 9.381, 3.768], [5.034, 3.577, 5.226], [3.385, 8.9, 10.125], [7.359, 0.812, 2.409], [1.045, 7.14, 0.088], [6.959, 6.199, 0.941], [7.05, 8.435, 3.144], [4.808, 0.073, 1.406], [10.476, 7.198, 5.079], [3.496, 7.237, 1.928], [0.186, 1.13, 2.625], [1.433, 9.264, 2.098], [6.218, 7.661, 8.938], [6.911, 2.132, 7.299]], "Y": [[2.975, 3.436, 4.468], [6.215, 7.941, 5.114], [2.851, 0.136, 2.485], [9.239, 0.694, 1.424], [8.78, 4.394, 1.19], [0.202, 3.487, 9.516], [7.121, 5.813, 9.459], [8.612, 10.356, 5.896]], "Zr": [[0.82, 8.613, 6.65], [5.075, 5.917, 1.79], [3.924, 3.693, 9.808], [6.609, 4.549, 4.281], [3.548, 10.03, 5.573]]}}, "structure_relaxed_by_dft": {"cubic_cell_side_angstrom": 10.824, "positions_angstrom": {"Hf": [[10.348, 6.989, 9.563], [8.622, 3.169, 6.616], [8.116, 7.928, 1.422], [7.196, 2.122, 9.337], [8.945, 6.46, 6.373], [9.993, 0.151, 8.774], [1.586, 9.165, 0.105], [5.798, 2.068, 1.7], [7.052, 9.524, 9.548], [2.032, 5.737, 1.224], [0.381, 1.267, 4.625], [0.942, 2.885, 1.828], [5.814, 1.664, 5.483], [2.37, 1.448, 7.528], [4.203, 0.148, 10.205], [6.014, 10.068, 2.789], [10.761, 8.477, 3.232], [2.315, 5.532, 7.473], [3.041, 6.958, 3.928], [4.211, 7.999, 8.427], [10.403, 5.329, 3.785]], "O": [[1.21, 6.689, 3.069], [9.327, 5.321, 10.172], [0.609, 5.459, 8.577], [9.539, 9.347, 1.8], [8.701, 0.122, 10.298], [8.058, 8.253, 6.088], [2.451, 3.593, 8.187], [4.08, 1.031, 6.269], [4.463, 8.31, 6.437], [8.24, 5.02, 7.704], [3.804, 1.623, 8.907], [5.816, 4.004, 2.382], [9.513, 6.914, 2.542], [4.407, 2.359, 0.348], [5.071, 1.338, 3.538], [6.224, 0.633, 10.134], [10.121, 7.512, 7.665], [3.082, 4.983, 2.824], [10.178, 2.593, 0.544], [0.763, 1.414, 8.755], [10.479, 10.172, 7.017], [9.123, 2.394, 8.559], [7.142, 5.95, 5.5], [1.608, 2.34, 5.914], [5.98, 3.79, 9.358], [7.471, 2.684, 0.548], [2.111, 0.194, 4.529], [0.107, 9.309, 9.611], [8.077, 10.419, 8.019], [8.518, 4.656, 3.308], [9.772, 4.651, 5.671], [2.673, 2.291, 2.594], [6.416, 10.478, 5.04], [10.306, 10.045, 4.453], [2.279, 0.231, 0.266], [8.524, 7.866, 10.154], [4.017, 5.846, 8.436], [3.957, 5.314, 0.224], [0.527, 3.391, 3.813], [7.462, 2.855, 4.944], [2.544, 5.548, 5.463], [2.031, 8.423, 4.995], [6.692, 9.243, 0.781], [0.161, 4.814, 1.78], [2.126, 7.557, 7.785], [2.273, 10.177, 7.195], [5.104, 6.283, 3.852], [5.146, 9.844, 8.721], [1.883, 3.856, 0.144], [9.617, 1.601, 5.828], [4.318, 9.198, 3.762], [5.008, 3.556, 5.203], [3.35, 8.891, 10.085], [7.297, 0.748, 2.443], [1.049, 7.123, 0.081], [6.965, 6.12, 0.938], [7.044, 8.359, 3.145], [4.752, 0.029, 1.394], [10.427, 7.14, 5.034], [3.496, 7.232, 1.878], [0.22, 1.103, 2.595], [1.443, 9.218, 2.108], [6.174, 7.622, 8.9], [6.862, 2.104, 7.27]], "Y": [[2.955, 3.461, 4.434], [6.188, 7.893, 5.124], [2.817, 0.158, 2.479], [9.172, 0.706, 1.436], [8.722, 4.38, 1.194], [0.184, 3.494, 9.45], [7.08, 5.766, 9.408], [8.541, 10.321, 5.855]], "Zr": [[0.803, 8.611, 6.633], [5.054, 5.881, 1.775], [3.907, 3.671, 9.74], [6.573, 4.538, 4.262], [3.553, 9.991, 5.562]]}}, "run_times": ["melt and quench on the learned potential PET-MAD-S 1.6 (with VASP's single points, to correct its pressure), 6 runs (98 to 104 atoms): 5,106 to 13,746 s each on 4 vCPUs (AMD EPYC, Intel Xeon).", "r²SCAN+rVV10 relaxation in VASP, 6 runs (98 to 104 atoms): 278 to 413 s each on 16 vCPUs (AMD EPYC, Intel Xeon).", "r²SCAN response to a field in VASP, 4 runs (98 to 101 atoms): 1,127 to 1,683 s each on 16 vCPUs (AMD EPYC, Intel Xeon).", "r²SCAN+rVV10 force constants in VASP, 4 runs (98 to 101 atoms): 538 to 784 s each on 16 vCPUs (AMD EPYC, Intel Xeon).", "r²SCAN+rVV10 elastic constants in VASP, 6 runs (98 to 104 atoms): 872 to 1,500 s each on 16 vCPUs (AMD EPYC, Intel Xeon).", "HSE06 levels in VASP, 4 runs (98 to 101 atoms): 173 to 401 s each on 16 vCPUs (AMD EPYC, Intel Xeon).", "r²SCAN optical spectrum in VASP, 4 runs (98 to 101 atoms): 646 to 972 s each on 16 vCPUs (AMD EPYC, Intel Xeon)."]}